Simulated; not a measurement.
{"formula": "OsB2", "space_group": "Pmmn", "property": "the elastic constants, and the bulk, shear and Young's moduli", "method": {"name": "small strains, starting from the crystal as relaxed in rev-vdW-DF2", "program": "VASP 6.6.1", "run_in": "rev-vdW-DF2", "as_run": ["VASP strained the relaxed crystal, in rev-vdW-DF2."], "in_general": "The cell is strained slightly along each independent direction, its atoms are relaxed, and the elastic constants are read from the stresses, in the ground state's own method and magnetic order. The moduli are Hill's means for a dense polycrystal at 0 K. They say how a perfect crystal gives at first, and nothing of when it yields or breaks. Our DFT code, VASP or ABINIT gives the forces and stresses, and our own scripts fit the constants to them. Outside our DFT code they also relax the atoms, and they correct VASP's stress for its cutoff."}, "notes": ["VASP strained the relaxed crystal, in rev-vdW-DF2."], "values": {"bulk_modulus_in_GPa": 315, "shear_modulus_in_GPa": 167, "Young's_modulus_in_GPa": 426}, "structure": {"origin_choice": 2, "cell": {"a": 2.878, "b": 4.691, "c": 4.087}, "sites": [["Os", "2a", 0.25, 0.25, 0.1546], ["B", "4e", 0.25, 0.0564, 0.6386]], "relaxed_in": "rev-vdW-DF2", "starting_structure": "a measured one from the Crystallography Open Database"}, "notes_on_the_results": {"notes": ["Elastic constants in GPa (atoms relaxed under strains of about 2%, x along a and y in the plane of a and b): C₁₁ = 546, C₁₂ = 178, C₁₃ = 127, C₂₂ = 570, C₂₃ = 189, C₃₃ = 760, C₄₄ = 193, C₅₅ = 73.0, C₆₆ = 191.", "A polycrystal, by Hill's mean: bulk modulus 315 GPa, shear modulus 167 GPa, Young's modulus 426 GPa, Poisson's ratio 0.27."]}, "run_times": {"this_calculation": ["The learned potential PET-OMat, finite-difference Hessian to precondition DFT's relaxation, 6 runs (6 atoms): 13 to 14 s each on 4 vCPUs (AMD EPYC), summing to 80 s.", "VASP, rev-vdW-DF2 relaxation in a fixed cell for the elastic constants, 6 runs (6 atoms, 5,865 k-points): from 12 min (4 steps) to 21 min (5 steps) on 16 vCPUs, summing to 98 min.", "Together these used 26 vCPU-hours."]}}